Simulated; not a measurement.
{"material": "amorphous Bi₆₀Zr₄₀ oxide", "family": "optical oxide films and glasses", "design": {"base": "Bi", "second": "Zr", "second_percent": 40, "third": null, "third_percent": 0, "fourth": null, "fourth_percent": 0}, "nominal_atomic_percent": {"Bi": 22.22, "O": 62.96, "Zr": 14.81}, "method": "One cell of this glass, which learned potentials quenched from the melt and DFT then relaxed. One cell's values scatter about the glass's. Springs kept the hot anions from pairing. So fast a quench leaves more disorder than a real glass has, and the composition may really crystallise or unmix. VASP then calculated the cells in r²SCAN+rVV10 at one k-point, without spin. A cell counts as relaxed if no force is over 0.15 eV/Å. A learned potential proposes how the ions follow a strain or a field, and directions in which it slides are pinned. That can leave one cell's modulus a fifth too high. The moduli are Voigt's averages, an upper bound. Neighbours are counted within 1.32 times the cation's usual distance to its three nearest anions, and their means are over the cations. The mean bond length averages each kind of bond's median. The formation energy is from the elements' crystals and molecules, whose runs had their own cutoff and k-meshes, with no correction. The electrons' responses are plain r²SCAN's. ε∞ and the Born charges are from our DFT code, by perturbation theory on a 3×3×3 mesh, and the ions' part of κ from its r²SCAN+rVV10 forces at one k-point. For the charges and the ions' part, our DFT code first relaxed each cell's atoms and volume again, in r²SCAN+rVV10. ε∞, the other values and any relaxed structure shown are of the cells as VASP had relaxed them. The spectrum is VASP's, of independent electrons on a 2×2×2 mesh, with the empty bands raised by HSE06's shift. Tauc's line is fitted where α is 30,000 to 200,000 per cm, and no gap is given where it ends well below the cells' lowest transitions. The index is at 633 nm, from our DFT code's ε∞, with that spectrum's dispersion.", "check_against_measurements": {"summary": "Against measurements on dense films and bulk glasses of oxides and oxynitrides, this method's mean error, and its root-mean-square error in a change, were: density 1% low and 5% (45 cases); Young's modulus 18% low and 21% (29 cases); index 1% high and 3% (34 cases); dielectric constant κ 3% low and 37% (76 cases); Tauc gap 13% low and 23% (31 cases, and 1 with no value). Over amorphous materials of all sorts, they were 1% high and 2% for 50 bond lengths, and 1% high and 13% for 53 coordination numbers. No formation energy or thermal conductivity was compared. Those cases had ε∞, the Born charges and the forces from VASP, so the index and κ with our DFT code's haven't been compared with measurements.", "properties": {"density": {"bar": "met", "least_change_taken_as_resolved": "12%"}, "Young's modulus": {"bar": "missed, with an error in a change of 21% (23% among films), against a bar of 11% and 64% for predicting no change", "least_change_taken_as_resolved": "26%"}, "refractive index": {"bar": "missed, with an error in a change of 4.1% among films, against a bar of 3.5% and 19% for predicting no change", "least_change_taken_as_resolved": "7%"}, "dielectric constant κ": {"bar": "missed, with an error in a change of 37% (45% among films), against a bar of 15% and 90% for predicting no change", "least_change_taken_as_resolved": "57%"}, "Tauc gap": {"bar": "missed, with an error in a change of 23%, against a bar of 9% and 39% for predicting no change", "least_change_taken_as_resolved": "26%"}, "mean bond length": {"bar": "missed, with an error in a change of 2.7% among films, against a bar of 2% and 22% for predicting no change", "least_change_taken_as_resolved": "4%"}, "mean coordination number": {"bar": "missed, with an error in a change of 13% (15% among films), against a bar of 10% and 69% for predicting no change", "least_change_taken_as_resolved": "17%"}}}, "known_limit": "In the comparison with measurements, five of nine films with much La or Zr had a calculated κ of 1.6 to 1.8 times the measured one, though two of LaLuO₃ had a third too little. So a rise in κ that comes from adding either may not be real.", "atoms_in_the_cell": {"Bi": 22, "O": 63, "Zr": 15}, "density_g_per_cm3": 7.078, "youngs_modulus_gpa": 67.612, "mean_coordination": 5.486, "mean_bond_length_angstrom": 2.19, "formation_energy_ev_per_atom": -2.347, "static_dielectric_constant": 23.119, "refractive_index": 2.271, "tauc_gap_ev": 3.377, "bulk_modulus_gpa": 55.038, "shear_modulus_gpa": 26.1, "electronic_dielectric_constant": 4.852, "hse06_gap_between_levels_at_gamma_ev": 3.619, "failures": [], "structure_from_the_learned_potential": {"cubic_cell_side_angstrom": 11.871, "positions_angstrom": {"Bi": [[10.026, 5.426, 8.445], [7.431, 7.83, 8.667], [4.531, 9.738, 3.062], [10.68, 10.07, 1.244], [6.334, 2.728, 4.337], [2.615, 1.219, 3.986], [0.169, 0.537, 10.095], [9.689, 9.246, 6.7], [8.94, 0.738, 4.402], [4.586, 3.359, 1.333], [5.686, 11.239, 6.434], [11.309, 1.846, 2.334], [8.008, 2.038, 7.779], [1.537, 9.309, 4.643], [0.199, 8.292, 10.34], [11.544, 1.803, 6.549], [1.217, 5.642, 6.144], [0.163, 4.63, 11.716], [2.382, 7.105, 1.269], [7.996, 9.358, 3.594], [5.58, 1.153, 10.639], [2.744, 5.732, 9.341]], "O": [[8.722, 10.703, 5.318], [4.355, 2.478, 3.665], [7.084, 11.311, 10.939], [3.934, 2.917, 7.788], [10.524, 5.813, 10.763], [5.935, 4.464, 5.431], [6.374, 1.479, 6.081], [1.002, 7.96, 3.171], [4.971, 8.188, 1.034], [8.679, 5.483, 6.441], [4.381, 9.48, 7.371], [5.182, 9.407, 10.433], [2.648, 10.76, 3.263], [8.233, 2.03, 2.027], [11.465, 3.908, 6.299], [10.469, 3.417, 0.82], [6.371, 4.335, 1.977], [1.372, 2.45, 2.616], [1.856, 9.604, 10.352], [10.91, 6.098, 4.442], [6.312, 7.092, 3.566], [3.593, 11.705, 8.899], [8.118, 5.886, 9.532], [6.747, 3.681, 8.137], [7.38, 2.225, 10.267], [0.829, 5.763, 8.218], [5.2, 5.448, 9.084], [8.314, 4.22, 11.683], [6.419, 10.531, 1.631], [8.892, 11.331, 2.672], [8.215, 8.125, 5.568], [5.914, 10.64, 4.447], [1.063, 1.145, 8.307], [1.732, 6.683, 11.103], [6.544, 5.981, 11.587], [1.702, 1.884, 5.894], [10.218, 3.362, 3.371], [9.553, 5.938, 1.571], [3.234, 7.66, 8.699], [9.342, 0.714, 11.675], [8.754, 10.148, 0.411], [7.58, 7.723, 1.174], [10.07, 8.747, 2.903], [5.669, 6.751, 6.554], [5.055, 3.403, 11.058], [3.296, 5.596, 6.902], [9.506, 7.641, 8.16], [3.579, 8.558, 4.704], [10.109, 0.459, 9.188], [11.523, 2.525, 10.538], [9.069, 2.667, 6.013], [9.382, 3.328, 8.957], [1.705, 7.776, 6.264], [8.08, 8.4, 10.584], [0.675, 5.775, 1.669], [8.456, 10.052, 8.282], [11.082, 0.856, 4.458], [3.793, 0.187, 6.016], [10.849, 10.143, 10.653], [8.179, 4.893, 3.869], [5.854, 1.293, 0.836], [3.927, 5.614, 1.481], [11.423, 8.172, 0.581]], "Zr": [[2.976, 1.222, 7.545], [9.466, 2.591, 10.883], [8.575, 6.49, 11.64], [6.57, 9.246, 0.089], [9.828, 4.454, 5.111], [11.082, 6.936, 2.651], [3.828, 7.709, 6.633], [3.61, 9.679, 9.339], [7.731, 0.226, 1.085], [9.02, 10.845, 10.181], [5.883, 6.503, 1.649], [8.642, 4.01, 1.991], [5.063, 4.523, 7.299], [6.631, 4.37, 10.181], [7.145, 6.263, 5.208]]}}, "structure_relaxed_by_dft": {"cubic_cell_side_angstrom": 11.783, "positions_angstrom": {"Bi": [[9.973, 5.362, 8.416], [7.323, 7.756, 8.537], [4.491, 9.71, 3.019], [10.616, 9.999, 1.2], [6.312, 2.671, 4.313], [2.567, 1.213, 4.0], [0.148, 0.328, 9.993], [9.638, 9.217, 6.655], [8.98, 0.798, 4.38], [4.462, 3.326, 1.373], [5.654, 11.156, 6.431], [11.282, 1.873, 2.239], [7.993, 1.988, 7.862], [1.487, 9.254, 4.618], [0.196, 8.129, 10.231], [11.483, 1.769, 6.578], [1.21, 5.509, 6.037], [0.265, 4.616, 11.593], [2.361, 7.137, 1.244], [7.923, 9.359, 3.533], [5.439, 1.2, 10.57], [2.759, 5.609, 9.216]], "O": [[8.699, 10.673, 5.258], [4.327, 2.47, 3.652], [6.947, 11.206, 10.809], [3.999, 2.899, 7.855], [10.511, 5.846, 10.678], [5.887, 4.443, 5.328], [6.309, 1.535, 6.118], [1.034, 7.864, 3.143], [4.863, 8.156, 1.07], [8.598, 5.454, 6.406], [4.37, 9.388, 7.292], [5.158, 9.21, 10.298], [2.55, 10.698, 3.208], [8.356, 2.131, 1.376], [11.336, 3.892, 6.33], [10.478, 3.577, 0.902], [6.298, 4.309, 1.986], [1.406, 2.553, 2.599], [1.843, 9.508, 10.3], [10.894, 5.967, 4.415], [6.227, 7.156, 3.547], [3.586, 11.607, 8.836], [8.059, 5.858, 9.487], [6.799, 3.712, 8.119], [7.269, 2.273, 10.287], [0.792, 5.662, 8.132], [5.164, 5.459, 9.011], [8.253, 4.348, 11.621], [6.323, 10.488, 1.611], [8.833, 11.382, 2.577], [8.17, 8.095, 5.486], [5.92, 10.578, 4.429], [1.105, 1.29, 8.331], [1.725, 6.585, 10.995], [6.44, 6.042, 11.495], [1.739, 1.998, 5.902], [9.944, 3.18, 3.388], [9.449, 5.954, 1.595], [3.151, 7.59, 8.589], [9.259, 0.545, 11.314], [8.632, 10.05, 0.43], [7.505, 7.694, 1.183], [10.039, 8.698, 2.914], [5.637, 6.68, 6.514], [4.921, 3.43, 10.991], [3.296, 5.498, 6.87], [9.466, 7.594, 8.117], [3.538, 8.503, 4.659], [10.166, 0.04, 8.811], [11.398, 2.211, 10.799], [9.026, 2.607, 6.064], [9.43, 3.19, 9.069], [1.656, 7.662, 6.185], [8.022, 8.412, 10.455], [0.687, 5.717, 1.628], [8.219, 9.927, 8.12], [11.132, 0.854, 4.408], [3.735, 0.187, 5.956], [10.721, 9.946, 10.632], [8.111, 4.934, 3.847], [5.729, 1.3, 0.88], [3.865, 5.592, 1.538], [11.378, 8.057, 0.595]], "Zr": [[2.985, 1.258, 7.521], [9.369, 2.556, 11.054], [8.521, 6.508, 11.545], [6.483, 9.17, 0.082], [9.726, 4.398, 5.11], [11.015, 6.882, 2.632], [3.785, 7.625, 6.55], [3.576, 9.568, 9.258], [7.663, 0.225, 0.953], [8.9, 10.612, 10.037], [5.799, 6.459, 1.667], [8.554, 4.075, 1.975], [5.11, 4.477, 7.235], [6.555, 4.389, 10.167], [7.104, 6.279, 5.142]]}}, "run_times": ["r²SCAN response to a field in our DFT code, 8 runs (97 to 100 atoms): 30 to 39 s each on one H100.", "r²SCAN+rVV10 relaxation in our DFT code, 4 runs (97 to 100 atoms): 61 to 205 s each on 8 vCPUs (AMD EPYC, Intel Xeon).", "r²SCAN+rVV10 force constants in our DFT code, along moves proposed by the learned potential PET-MAD-S 1.6, 4 runs (97 to 100 atoms): 133 to 470 s each on 8 vCPUs (AMD EPYC, Intel Xeon)."]}